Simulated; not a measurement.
{"formula": "Ni12Pt3Cu", "space_group": "P4/mmm", "property": "plasma frequency and Fermi velocity", "method": {"name": "r²SCAN", "program": "The DFT code and BoltzTraP2 26.3.1", "known_error": "In our tests on 28 metals, its plasma frequencies missed the measured ones by 13% in the median and were mostly too high, most of all in the magnets Fe and FeSn, at 1.7 and 2.6 times the measured."}, "notes": ["BoltzTraP2 interpolated the bands from 1755 irreducible k-points. The sums over the Fermi surface are at 300 K, without spin–orbit coupling. The plasma frequency is Drude's, unscreened. All electrons are taken to have one mean free path λ, which isn't calculated. Correlations that make electrons heavier are left out.", "These are the figures of the magnetic order that is given, and can change much with that order.", "The remaining notes are on the crystal's structure and ground state.", "r²SCAN can give a metal moments that are too large, or that the real one lacks, and can choose the wrong order."], "values": {"plasma_frequency_eV": 5.12, "rms_fermi_velocity_1e5_m_per_s": 3.21, "resistivity_times_mean_free_path_1e-16_ohm_m2": 8.6, "lowest_plasma_frequency_eV": 4.73, "highest_plasma_frequency_eV": 5.3, "resistivity_times_mean_free_path_along_best_axis_1e-16_ohm_m2": 7.61, "resistivity_times_mean_free_path_along_worst_axis_1e-16_ohm_m2": 11.6, "spin_polarisation_of_current_percent": 47}, "structure": {"cell": {"a": 3.605, "c": 14.273}, "sites": [["Ni", "1a", 0, 0, 0], ["Ni", "1b", 0, 0, 0.5], ["Ni", "2g", 0, 0, 0.2547], ["Ni", "4i", 0, 0.5, 0.1279], ["Ni", "4i", 0, 0.5, 0.3817], ["Pt", "1c", 0.5, 0.5, 0], ["Pt", "2h", 0.5, 0.5, 0.2552], ["Cu", "1d", 0.5, 0.5, 0.5]], "relaxed_in": "r²SCAN", "starting_structure": "a calculated one from the Alexandria database"}, "ground_state": {"method": "r²SCAN", "program": "dft", "energy_above_hull_meV_per_atom": 20, "magnetic_order": "ferromagnetic"}, "notes_on_the_results": {"notes": ["The plasma frequency is 5.30 eV in the ab plane and 4.73 along c, with a root mean square of 5.12.", "The resistivity times λ is 7.61 × 10⁻¹⁶ Ω m² in the ab plane and 11.6 along c, with a harmonic mean of 8.60.", "The mean plasma frequency is 4.38 eV for the majority spin and 2.64 eV for the minority spin, which add in squares. In these sums the two spins have 0.14 and 0.99 states per eV and atom, with root-mean-square velocities of 7.69 and 1.77 × 10⁵ m/s. With one relaxation time, the current's spin polarisation is 47%, in favour of the majority spin."]}, "run_times": {"this_property": ["r²SCAN single point with band energies, 24 runs (16 atoms, 1,296 k-points, spin-polarised): from 37 s (bands at 56 k-points) to 2.0 min (bands at 184 k-points) on 16 vCPUs, summing to 29 min.", "BoltzTraP2, band interpolation and Boltzmann transport, 5 runs (16 atoms, 37 bands): from 30 s (56 irreducible k-points) to 64 s (1,755 irreducible k-points) on 4 vCPUs (AMD EPYC), summing to 3.3 min.", "Together these used 7.9 vCPU-hours."]}}